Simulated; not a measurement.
{"material": "A free film of monoclinic (P2₁/c) ZrO2 with (-111) faces, 6 layers of cations thick, at its crystal's own lattice, bare, doped with 1 × (2 N for O and 1 O vacancy) in the cell", "series": ["A free film of a compound in the phase monoclinic (P2₁/c) with (-111) faces, 6 layers of cations thick, at its crystal's own lattice, bare, doped with 1 × (2 N for O and 1 O vacancy) in the cell. What changes is the compound.", "A free film of monoclinic (P2₁/c) ZrO2 with (-111) faces, 6 layers of cations thick, at its crystal's own lattice, bare, doped with 1 × (a dopant's neutral group) in the cell. What changes is the dopant.", "A free film of monoclinic (P2₁/c) ZrO2 with (-111) faces, 6 layers of cations thick, at its crystal's own lattice, with both faces ended alike, doped with 1 × (2 N for O and 1 O vacancy) in the cell. What changes is the ending.", "A free film of ZrO2, 6 layers of cations thick, with 4 in each, at its crystal's own lattice, doped with 1 × (2 N for O and 1 O vacancy) in the cell. What changes is the phase and its face."], "method": "Plane-wave PAW DFT in VASP 6.6.1, with static nuclei and a 600 eV cutoff, on a neutral periodic film of Zr24O45N2 with 14 Å of vacuum and a dipole correction. It was cut from the crystal's r²SCAN+rVV10 structure (indexed on a cell of 5.130, 5.234 and 5.291 Å at 90.0°, 99.1° and 90.0°), with a face of 6.760 × 7.328 Å at 63.6°. Energies are on a 1×2 k-mesh that is shifted off Γ. Levels are on a 2×2 one with Γ, which can miss a band's edge, and so are HSE06's energies, as differences from r²SCAN+rVV10's. One-shot HSE06 is HSE06's energy and levels on r²SCAN+rVV10's orbitals, without self-consistency. There is no vibrational energy, substrate or electrode. The cell has 24 cation sites, 4 in each layer, so the dopants aren't dilute. At each depth the learned potential PET-MAD, with an electrostatic term of ours, searched their sites and surroundings, from the undoped film's r²SCAN+rVV10 structure. The dopants stay in the named layers of cations, or for an anion beside them, and anything that only balances their charge may lie about a layer further. The middle is only 2 layers under a face's, so it isn't the bulk. It is both central layers, which dopants may share, so the sign of the vacuum's step there can depend on which the search took. r²SCAN+rVV10 relaxed the lowest few, with every atom free and steps from PET-MAD, and the other functionals' values are single points on the lowest that keeps the phase, or failing that the lowest. For the solution energy the undoped film takes up 2 NH3 and gives off 3 H2O, with molecules as free ones at 0 K. By our own mark, a doped film keeps its phase if the bonds of the half of its cations that lie furthest from the dopants are, as vectors, within 0.16 Å of the undoped film's on average.", "known_errors": ["r²SCAN+rVV10's segregation energies, against 4 estimated from annealed surfaces (Y in ZrO2 and Al2O3, Ca in MgO and Mg in Al2O3): 143% off on average (our mark is 50%), and 3 are too large in size; 4 of 4 have the right sign. This missed our marks. Their trends across dopants, and the solution energies, are unchecked.", "The crystals' ionisation energies in HSE06, one-shot or self-consistent, against 9 from photoemission on oxides and GaN: 7% off on average (our mark is 10%), and 3 are too large in size; the changes between them are 71% off (mark 50%), and 24 of 27 go the right way. This missed our marks.", "A search with twice the effort, from another seed, found a lower form, by over 0.05 eV a cell, in 3 of 35 of the dopants' depths that keep their phase. The largest gain was 1.05 eV a cell, or 70% of their mean solution energy.", "In PBEsol, Quantum ESPRESSO's energies for each area differ from VASP's by 1.1% on average, in 82 of our bare films.", "On average over the 319 of our bare ZrO2 films that had both, one-shot HSE06 differs from self-consistent HSE06 by 0.2% in the energy for each area, +0.05 eV (+0.6%) in the ionisation energy and +0.12 eV (+2.4%) in the gap.", "A dopant's own empty level may be further off. One-shot gaps are wider than self-consistent ones by 10% in TiO2, 32% in CeO2, and within 5% of them in our other compounds that had both.", "A doped film often has several nearly tied forms, and which is lowest can change the vacuum's step by 1 eV, or as much as its whole size."], "doubts": ["Some of these results are doubtful; see the notes after them."], "thickness_at_the_crystal's_density_nm": 1.9, "segregation_energy_eV_per_N": {"about": "The film's energy with the dopants there, over that with them in its middle.", "in the top layer": {"r²SCAN+rVV10": -0.543, "r²SCAN": -0.512, "PBEsol": -0.49, "LDA": -0.535, "one-shot HSE06": -0.49, "methods_agree_on_the_sign": "yes"}, "in the second layer": {"r²SCAN+rVV10": -0.496, "r²SCAN": -0.438, "PBEsol": -0.45, "LDA": -0.568, "one-shot HSE06": -0.447, "methods_agree_on_the_sign": "yes"}}, "about_the_edges": "Against the vacuum beside each face. The film's own edges are its last filled and first empty levels, wherever in the film they lie.", "the_undoped_film's_own_edges_eV": {"r²SCAN+rVV10": {"top": {"ionisation_energy": 6.85, "electron_affinity": 2.96}, "bottom": {"ionisation_energy": 6.85, "electron_affinity": 2.95}, "gap": 3.89}, "one-shot HSE06": {"top": {"ionisation_energy": 7.6, "electron_affinity": 2.52}, "bottom": {"ionisation_energy": 7.59, "electron_affinity": 2.52}, "gap": 5.08}}, "about_the_sites": "Coordinations are Hoppe's effective ones, with their weighted bond lengths, and charges are Bader's. A vacancy's place is the undoped film's O site that is left over when the others are paired with the doped film's anions. Those often move so that two or more sites share the vacancy, and another of them, a few Å away, could then as well have been given.", "with_the_dopants": {"in the top layer": {"search": "PET-MAD relaxed 895 starts, of which 0 left the phase, and r²SCAN+rVV10 relaxed 3. Of PET-MAD's starts, 1 came from the forms that like dopants or hosts take. The others ended +0.02 and +0.16 eV from this one.", "r²SCAN+rVV10_change_in_the_bonds_far_from_them_A": 0.01, "that_change_in_each_layer_from_the_top_A": [0.41, 0.07, 0.02, 0.01, 0.0, 0.01], "solution_energy_eV_per_N": {"r²SCAN+rVV10": 2.718, "r²SCAN": 2.674, "PBEsol": 2.406, "LDA": 2.625, "one-shot HSE06": 2.47, "methods_agree_on_the_sign": "yes"}, "change_from_the_undoped_film_in_the_top's_vacuum_over_the_bottom's_eV": {"r²SCAN+rVV10": -0.9, "r²SCAN": -0.9, "PBEsol": -0.83, "LDA": -0.83}, "the_film's_own_edges_eV": {"r²SCAN+rVV10": {"top": {"ionisation_energy": 5.85, "electron_affinity": 2.05}, "bottom": {"ionisation_energy": 6.75, "electron_affinity": 2.95}, "gap": 3.8}, "one-shot HSE06": {"top": {"ionisation_energy": 6.48, "electron_affinity": 1.65}, "bottom": {"ionisation_energy": 7.37, "electron_affinity": 2.54}, "gap": 4.83}}, "r²SCAN+rVV10_sites": [{"what": "N", "depth_under_the_top_layer_A": 0.57, "as": "1 N on 4 cations at 2.16 Å, -1.70 e"}, {"what": "N", "depth_under_the_top_layer_A": 0.9, "distances_to_those_before_A": [3.7], "as": "1 N on 4 cations at 2.11 Å, -1.63 e"}, {"what": "O vacancy", "depth_under_the_top_layer_A": -1.28, "distances_to_those_before_A": [3.04, 4.14]}]}, "in the second layer": {"search": "PET-MAD relaxed 799 starts, of which 4 left the phase, and r²SCAN+rVV10 relaxed 4. Of PET-MAD's starts, 1 came from the forms that like dopants or hosts take. The others ended +0.69, +0.88 and +0.94 eV from this one.", "r²SCAN+rVV10_change_in_the_bonds_far_from_them_A": 0.05, "that_change_in_each_layer_from_the_top_A": [0.82, 0.35, 0.15, 0.08, 0.04, 0.03], "solution_energy_eV_per_N": {"r²SCAN+rVV10": 2.766, "r²SCAN": 2.749, "PBEsol": 2.446, "LDA": 2.591, "one-shot HSE06": 2.513, "methods_agree_on_the_sign": "yes"}, "change_from_the_undoped_film_in_the_top's_vacuum_over_the_bottom's_eV": {"r²SCAN+rVV10": -0.46, "r²SCAN": -0.46, "PBEsol": -0.43, "LDA": -0.42}, "the_film's_own_edges_eV": {"r²SCAN+rVV10": {"top": {"ionisation_energy": 6.32, "electron_affinity": 2.51}, "bottom": {"ionisation_energy": 6.78, "electron_affinity": 2.97}, "gap": 3.81}, "one-shot HSE06": {"top": {"ionisation_energy": 6.93, "electron_affinity": 2.06}, "bottom": {"ionisation_energy": 7.39, "electron_affinity": 2.52}, "gap": 4.87}}, "r²SCAN+rVV10_sites": [{"what": "N", "depth_under_the_top_layer_A": 2.13, "as": "1 N on 4 cations at 2.21 Å, -1.72 e"}, {"what": "N", "depth_under_the_top_layer_A": 2.02, "distances_to_those_before_A": [3.36], "as": "1 N on 4 cations at 2.15 Å, -1.67 e"}, {"what": "O vacancy", "depth_under_the_top_layer_A": -0.55, "distances_to_those_before_A": [3.3, 3.0]}]}, "in the middle": {"search": "PET-MAD relaxed 962 starts, of which 10 left the phase, and r²SCAN+rVV10 relaxed 3. Of PET-MAD's starts, 1 came from the forms that like dopants or hosts take. The others ended +0.05 and +0.17 eV from this one.", "r²SCAN+rVV10_change_in_the_bonds_far_from_them_A": 0.04, "that_change_in_each_layer_from_the_top_A": [0.0, 0.01, 0.03, 0.43, 0.16, 0.1], "solution_energy_eV_per_N": {"r²SCAN+rVV10": 3.262, "r²SCAN": 3.186, "PBEsol": 2.896, "LDA": 3.16, "one-shot HSE06": 2.96, "methods_agree_on_the_sign": "yes"}, "change_from_the_undoped_film_in_the_top's_vacuum_over_the_bottom's_eV": {"r²SCAN+rVV10": -0.24, "r²SCAN": -0.24, "PBEsol": -0.21, "LDA": -0.21}, "the_film's_own_edges_eV": {"r²SCAN+rVV10": {"top": {"ionisation_energy": 6.64, "electron_affinity": 3.5}, "bottom": {"ionisation_energy": 6.87, "electron_affinity": 3.74}, "gap": 3.14}, "one-shot HSE06": {"top": {"ionisation_energy": 7.38, "electron_affinity": 3.11}, "bottom": {"ionisation_energy": 7.62, "electron_affinity": 3.34}, "gap": 4.28}}, "r²SCAN+rVV10_sites": [{"what": "O vacancy", "depth_under_the_top_layer_A": 9.73}, {"what": "N", "depth_under_the_top_layer_A": 10.21, "distances_to_those_before_A": [4.01], "as": "1 N on 4 cations at 2.10 Å, -1.65 e"}, {"what": "N", "depth_under_the_top_layer_A": 10.25, "distances_to_those_before_A": [2.24, 3.71], "as": "1 N on 4 cations at 2.19 Å, -1.74 e"}]}}, "r²SCAN+rVV10_structure_with_the_dopants_in_the_top_layer": {"cell_A": [[6.76, 0.0, 0.0], [3.255, 6.566, 0.0], [0.0, 0.0, 32.0]], "fractional_positions": {"O": "0.8465 0.9768 0.7806; 0.3600 0.5206 0.7800; 0.0873 0.1519 0.7644; 0.7958 0.5430 0.7630; 0.4203 0.8077 0.7178; 0.7892 0.2536 0.6951; 0.1445 0.3528 0.6815; 0.7002 0.8777 0.6733; 0.3877 0.5244 0.6581; 0.1109 0.9034 0.6497; 0.7928 0.5491 0.6326; 0.3487 0.0740 0.6273; 0.7183 0.1856 0.6161; 0.0899 0.6051 0.5926; 0.4475 0.7270 0.5824; 0.0080 0.2493 0.5757; 0.6898 0.8965 0.5610; 0.4140 0.2725 0.5489; 0.0956 0.9203 0.5339; 0.6553 0.4427 0.5278; 0.0127 0.5650 0.5156; 0.3952 0.9713 0.4948; 0.7523 0.0941 0.4829; 0.3125 0.6170 0.4766; 0.9942 0.2649 0.4622; 0.7172 0.6395 0.4490; 0.4003 0.2876 0.4350; 0.9594 0.8100 0.4286; 0.3164 0.9349 0.4169; 0.6972 0.3403 0.3954; 0.0595 0.4594 0.3839; 0.6157 0.9862 0.3777; 0.3015 0.6307 0.3641; 0.0221 0.0088 0.3502; 0.7091 0.6561 0.3360; 0.2639 0.1797 0.3291; 0.6220 0.2923 0.3169; 0.0142 0.7022 0.2974; 0.3644 0.8339 0.2864; 0.9191 0.3579 0.2802; 0.5963 0.0022 0.2561; 0.3278 0.3641 0.2470; 0.0287 0.0318 0.2361; 0.5625 0.5433 0.2330; 0.9405 0.6759 0.2194", "Zr": "0.1856 0.8196 0.7595; 0.7256 0.2854 0.7567; 0.1720 0.3832 0.7476; 0.7070 0.8412 0.7396; 0.5062 0.2150 0.6666; 0.0312 0.6619 0.6556; 0.4639 0.7646 0.6516; 0.9907 0.2123 0.6427; 0.8094 0.5865 0.5653; 0.3348 0.0337 0.5574; 0.7688 0.1353 0.5527; 0.2944 0.5836 0.5438; 0.1138 0.9543 0.4663; 0.6389 0.4008 0.4584; 0.0733 0.5033 0.4532; 0.5978 0.9501 0.4450; 0.4178 0.3214 0.3680; 0.9431 0.7704 0.3595; 0.3827 0.8655 0.3535; 0.9008 0.3218 0.3462; 0.2420 0.1373 0.2641; 0.7321 0.6873 0.2640; 0.6828 0.2452 0.2553; 0.1963 0.6885 0.2470", "N": "0.4950 0.1763 0.7331; 0.0415 0.6964 0.7229"}}, "notes_on_the_results": {"doubts": ["With the dopants in the second layer, the O vacancy has ended at or partly at the top face, so the values there include its own segregation."]}, "run_times": ["a crystal's r²SCAN+rVV10 relaxation in VASP, with steps from PET-MAD (12 atoms): 274 s on 16 vCPUs (AMD EPYC).", "a search of the faces with the learned potential PET-MAD, 2 runs (72 atoms): 107 to 313 s each on 16 vCPUs (Intel Xeon).", "a film's r²SCAN+rVV10 relaxation in VASP, with steps from PET-MAD, 11 runs (71 to 72 atoms): 706 to 2,010 s each on 16 vCPUs (AMD EPYC).", "a search of the dopants' sites with the learned potential PET-MAD, 12 runs (71 atoms): 216 to 720 s each on 32 vCPUs (AMD EPYC, Intel Xeon).", "a search of the dopants' sites with the learned potential PET-MAD, 3 runs (71 atoms): 31 to 38 s each on 8 vCPUs (Intel Xeon).", "a film's single points in VASP, in r²SCAN+rVV10, r²SCAN, PBEsol and the LDA, with Bader's charges by critic2, 4 runs (71 to 72 atoms): 1,387 to 1,904 s each on 16 vCPUs (AMD EPYC, Intel Xeon).", "a film's one-shot HSE06 single point in VASP, after one in r²SCAN+rVV10, 4 runs (71 to 72 atoms): 1,086 to 1,487 s each on 32 vCPUs (AMD EPYC, Intel Xeon).", "a crystal's single points in VASP, in r²SCAN+rVV10, r²SCAN, PBEsol and the LDA, with Bader's charges by critic2 (12 atoms): 253 s on 8 vCPUs (AMD EPYC).", "a crystal's one-shot HSE06 single point in VASP, after one in r²SCAN+rVV10 (12 atoms): 276 s on 8 vCPUs (AMD EPYC).", "a molecule's r²SCAN+rVV10 relaxation in VASP, and its single points in the other functionals, 2 runs (3 to 4 atoms): 344 to 457 s each on 16 vCPUs (AMD EPYC, Intel Xeon)."]}